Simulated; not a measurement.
{"formula": "CuMn2(PO4)2", "space_group": "P-1", "property": "Bader charges", "method": {"name": "r²SCAN+U (U = 1.7 eV on Mn), with Bader's analysis of the density", "program": "our DFT code", "known_error": "In our tests on over 100 crystals, our DFT code's and VASP's mean charges of an element differed by 0.01 e in the median, and by about 0.3 e at most, in perchlorates, where our DFT code's match a calculation with all the electrons."}, "notes": ["Sites are numbered by element in the order of the structure's list, and are given only where an element's atoms differ by 0.05 e or more.", "A Bader charge is not an oxidation state: in a salt it's usually smaller, and in an alloy it also counts how the atoms share the space.", "Our own script averages the atoms' charges, and gives any maximum of the density on a bond between two like atoms of a non-metal or metalloid to those atoms.", "The remaining notes are on the crystal's structure and ground state.", "r²SCAN+U can choose the wrong magnetic order, or give one to a crystal that really has none."], "caution": "The crystal's structure or ground state is in some doubt; see the notes after the results.", "values": {"mean_charges_e": {"Cu": 1.24, "Mn": 1.61, "P": 3.87, "O": -1.52}, "charges_of_unlike_sites_e": {"O1": -1.55, "O2": -1.49, "O3": -1.49, "O4": -1.56}, "mean_basin_volumes_Å3": {"Cu": 11.6, "Mn": 11.1, "P": 2.7, "O": 14.3}}, "structure": {"cell": {"a": 4.818, "b": 5.439, "c": 6.585, "alpha": 72.63, "beta": 86.68, "gamma": 69.2}, "sites": [["Cu", "1a", 0, 0, 0], ["Mn", "2i", 0.2891, 0.2633, 0.3064], ["P", "2i", 0.3663, 0.3369, 0.7805], ["O", "2i", 0.1721, 0.6328, 0.6696], ["O", "2i", 0.235, 0.2222, -0.0057], ["O", "2i", 0.3217, 0.6637, 0.1668], ["O", "2i", 0.3936, 0.1478, 0.6409]], "relaxed_in": "r²SCAN+U (U = 1.7 eV on Mn)", "starting_structure": "a calculated one from the Open Quantum Materials Database"}, "ground_state": {"method": "r²SCAN+U", "program": "our DFT code", "energy_above_hull_meV_per_atom": 0, "magnetic_order": "ferrimagnetic"}, "notes_on_the_results": {"notes": ["The remaining notes are on the crystal's structure and ground state.", "The crystal has moments on Cu, which has no U, and in our tests on such compounds the gap in r²SCAN+U was typically a third of HSE06's."]}, "run_times": {"this_property": ["Our DFT code, r²SCAN+U single point with Bader charges (13 atoms, 320 k-points, spin-polarised): 34 s on 16 vCPUs (AMD EPYC)."]}}